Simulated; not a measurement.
{"material": "Eu on AlGaN₂(000-1)", "family": "contacts to nitride semiconductors", "design": {"semiconductor": "AlGaN2", "face": "(000-1)", "contact": "Eu"}, "name": "Eu on AlGaN₂(000-1)", "semiconductor": "AlGaN2", "semiconductor_face": "(000-1)", "contact": "Eu", "contact_structure": "bcc", "contact_space_group": "Im-3m", "spin": "collinear, started from parallel moments", "terminating_element": null, "segregated_element": null, "method": "Periodic cells of alternating semiconductor and contact, each with two interfaces and its own orientation of the contact, which takes the strain. The learned potential PET-MAD chose each cell's endings and arrangement. Our DFT code then relaxed all but the semiconductor's middle in r²SCAN (PAW, 480 eV). That build's own runs of the bulk crystals set its energies and levels against tables of the crystals' lattices, energies of formation and HSE06 band edges. Those tables and the comparison with measurements were made beforehand, with older builds of our DFT code. A barrier joins r²SCAN's Fermi level to the bulk's HSE06 band edges through the electrostatic potential in that middle, with spin–orbit coupling in the valence edge. It is the named face's, and the interface energy is the mean of that face's and the opposite one's. The interface energy is against the bulk semiconductor and the strained contact, whose strain energy is r²SCAN's, at the chemical potentials given, which are in the middle of any range that is left free, and against the pure element for any added atoms. What any stress in that crystal adds to their difference is taken out. The comparison with measurements doesn't test that strain energy. The interface energy with no reservoir has each cell at the potentials that favour it least, of those that the two crystals allow with the difference between the two mixed elements held as given. A relaxation has settled once its forces are under 0.12 eV/Å and the next step promises under 0.03 eV, or once they are under 0.35 eV/Å and two steps have gained under 0.03 eV.", "check_against_measurements": {"summary": "This method failed its comparison with measurements on such contacts. Against published electron barriers of 13 contacts on GaN and AlN, it was 1.16 eV off (root mean square), though studies of n-type and p-type layers differ by more than that among themselves. Within one study, the difference between two contacts was 1.00 eV off, which is worse than the 0.42 eV of predicting none. AlGaN₂, BN, most compounds and interface energies are unchecked. That comparison came before the search was made to favour stoichiometric faces, and a rerun of most of its cases was still worse than predicting none. The calculated gaps of GaN and AlN are 3.15 and 5.61 eV, against a measured 3.43 (Liu et al., MRS Proceedings) and 6.02 (Physical Review B 82, 075208, 2010). So these values are this method's, and aren't known to be a real contact's.", "properties": {}}, "notes": ["across this face the ordered alloy is a stack of pure planes, and each face is tried with only three of its four endings, so which parent compound's layer the contact meets, and a surplus of up to a plane, needn't be a preference", "on this polar face the barrier is rough, as the potential's slope in the semiconductor's middle is followed in a straight line to the face", "every interface is clean and at 0 K; the search lets the outer 3 to 4 Å of each crystal mix, which for a reactive metal can take up most or all of the contact, as that may be only 11 Å thick", "the search is short and can miss the lowest arrangement, and the barriers have no image lowering or band bending", "the k-mesh is shifted to leave out the zone's centre, so states at a band's very edge aren't sampled; a negative barrier means that the Fermi level lies in the band, and its size is rough", "VASP supplied the band edges' small steps from the k-mesh to the true extrema, and the spin–orbit shift", "the learned potential was given Sr in place of Eu", "the two mixed elements' chemical potentials differ as the energies of formation of AlN and GaN do, or as nearly as the contact allows", "in choosing the cells, any more or less N than a stoichiometric face has was priced at whichever end of the semiconductor's range of chemical potentials favours it least", "AlGaN₂ is an ordered crystal, which stands for the alloy with equal parts", "the search could add or remove outer atoms, so the element that meets the contact needn't be the one that usually ends this face"], "caution": "Some of these results are doubtful; see the notes after them.", "electron_barrier_eV": 2.24, "hole_barrier_eV": 1.95, "hse06_band_gap_eV": 4.18, "interface_energy_J_per_m2": -0.11, "interface_energy_with_no_reservoir_J_per_m2": 0.16, "values_are": "means over the cells", "cells_without_a_result": 0, "barrier_standard_error_eV": 0.2, "barrier_standard_error_is": "from these cells' scatter", "chemical_potentials_against_the_elements_eV": {"Al": -2.6, "Ga": -0.65, "N": -0.65, "Eu": 0.0}, "cells": [{"contact_face": "(211)", "contact_strains_percent": [0.0, -5.7], "area_angstrom2": 68.5, "formula": "Al32Eu21Ga34N68", "electron_barrier_eV": 2.04, "hole_barrier_eV": 2.14, "interface_energy_J_per_m2": -0.08, "rough_electron_barrier_at_the_opposite_face_eV": 1.86, "depth_of_the_deepest_atom_whose_bonding_differs_from_the_bulks_angstrom": 5.2, "k_mesh": [4, 4, 1], "largest_force_eV_per_angstrom": 0.193, "relaxation_settled": true, "thickest_mixed_layer_angstrom": 2.8, "contact_atoms": 21, "contact_atoms_over_3.6_angstrom_from_the_semiconductors": 5, "structure_from_the_learned_potential": {"lattice_angstrom": [[6.291, 0.0, 0.0], [0.0, 10.896, 0.0], [2.229, -3.926, 35.397]], "species": ["Ga", "Ga", "N", "N", "Eu", "Eu", "Eu", "Eu", "N", "Eu", "N", "Eu", "Ga", "Ga", "N", "N", "N", "N", "Ga", "N", "N", "N", "N", "Ga", "Ga", "Ga", "Ga", "Ga", "Al", "Al", "Al", "Al", "Al", "Al", "Al", "Al", "N", "N", "N", "N", "N", "N", "N", "N", "Ga", "Ga", "Ga", "Ga", "Ga", "Ga", "Ga", "Ga", "N", "N", "N", "N", "N", "N", "N", "N", "Al", "Al", "Al", "Al", "Al", "Al", "Al", "Al", "N", "N", "N", "N", "N", "N", "N", "N", "Ga", "Ga", "Ga", "Ga", "Ga", "Ga", "Ga", "Ga", "N", "N", "N", "N", "N", "N", "N", "N", "Al", "Al", "Al", "Al", "Al", "Al", "Al", "Al", "N", "N", "N", "N", "N", "N", "N", "N", "Ga", "Ga", "Ga", "Ga", "Ga", "Ga", "Ga", "Ga", "N", "N", "N", "N", "N", "N", "N", "N", "Al", "Al", "Al", "Al", "Al", "Al", "Al", "Al", "N", "N", "N", "N", "N", "N", "N", "N", "Eu", "Eu", "Eu", "Eu", "Eu", "Eu", "Eu", "Eu", "Eu", "Eu", "Eu", "Eu", "Eu", "Eu", "Eu"], "cartesian_positions_angstrom": [[0.78, 10.883, -13.519], [1.678, 2.606, -13.275], [3.452, 6.344, -12.995], [3.428, 2.593, -12.345], [2.046, 8.158, -11.883], [1.965, 4.798, -11.08], [5.538, 2.313, -10.959], [2.804, 0.511, -10.874], [0.669, 7.011, -10.272], [4.643, 6.544, -10.491], [3.531, 9.052, -10.1], [5.937, 9.61, -10.08], [1.247, 6.524, -8.514], [3.146, 9.112, -8.204], [3.034, 5.417, -8.883], [4.672, 2.802, -7.327], [1.531, 2.817, -7.284], [6.199, 10.904, -7.299], [3.09, 3.858, -7.691], [3.067, 10.889, -7.352], [1.624, 8.115, -7.378], [4.595, 8.098, -7.262], [6.216, 5.536, -7.36], [6.254, 3.72, -8.097], [4.604, 0.972, -8.174], [1.486, 0.969, -8.079], [4.308, 6.135, -7.438], [-0.03, 9.014, -7.223], [6.333, 5.448, -5.444], [1.667, 8.103, -5.428], [-0.028, 0.079, -5.388], [1.546, 2.731, -5.387], [3.196, 5.414, -5.283], [4.645, 8.149, -5.333], [3.119, 10.906, -5.459], [4.715, 2.731, -5.417], [4.769, 6.363, -4.768], [0.014, 9.061, -4.968], [4.687, 0.916, -4.824], [-0.013, 3.645, -4.823], [1.608, 6.335, -4.816], [3.131, 9.092, -4.804], [1.556, 0.915, -4.825], [3.134, 3.604, -4.796], [4.718, 6.356, -2.846], [0.0, 9.08, -2.846], [4.718, 0.908, -2.846], [0.0, 3.632, -2.846], [1.573, 6.356, -2.846], [3.145, 9.08, -2.846], [1.573, 0.908, -2.846], [3.145, 3.632, -2.846], [6.291, 5.448, -2.178], [1.573, 8.172, -2.178], [0.0, 0.0, -2.178], [1.573, 2.724, -2.178], [3.145, 5.448, -2.178], [4.718, 8.172, -2.178], [3.145, 10.896, -2.178], [4.718, 2.724, -2.178], [6.291, 5.448, -0.286], [1.573, 8.172, -0.286], [0.0, 0.0, -0.286], [1.573, 2.724, -0.286], [3.145, 5.448, -0.286], [4.718, 8.172, -0.286], [3.145, 10.896, -0.286], [4.718, 2.724, -0.286], [4.718, 6.356, 0.286], [0.0, 9.08, 0.286], [4.718, 0.908, 0.286], [0.0, 3.632, 0.286], [1.573, 6.356, 0.286], [3.145, 9.08, 0.286], [1.573, 0.908, 0.286], [3.145, 3.632, 0.286], [4.718, 6.356, 2.252], [0.0, 9.08, 2.252], [4.718, 0.908, 2.252], [0.0, 3.632, 2.252], [1.573, 6.356, 2.252], [3.145, 9.08, 2.252], [1.573, 0.908, 2.252], [3.145, 3.632, 2.252], [6.291, 5.448, 2.919], [1.573, 8.172, 2.919], [0.0, 0.0, 2.919], [1.573, 2.724, 2.919], [3.145, 5.448, 2.919], [4.718, 8.172, 2.919], [3.145, 10.896, 2.919], [4.718, 2.724, 2.919], [6.293, 5.448, 4.813], [1.575, 8.171, 4.819], [0.002, -0.0, 4.813], [1.575, 2.724, 4.817], [3.145, 5.448, 4.819], [4.719, 8.171, 4.814], [3.146, 10.896, 4.818], [4.718, 2.724, 4.813], [4.721, 6.355, 5.384], [-0.002, 9.078, 5.385], [4.721, 0.907, 5.383], [-0.002, 3.631, 5.381], [1.57, 6.356, 5.392], [3.148, 9.078, 5.391], [1.571, 0.908, 5.388], [3.149, 3.631, 5.39], [4.727, 6.354, 7.346], [6.285, 9.074, 7.347], [6.283, 3.63, 7.34], [4.728, 0.905, 7.344], [1.566, 0.912, 7.353], [3.155, 3.637, 7.358], [1.564, 6.362, 7.362], [3.154, 9.081, 7.36], [3.15, 0.013, 7.988], [3.15, 5.464, 7.995], [1.567, 2.739, 7.988], [1.57, 8.187, 8.005], [6.29, 10.881, 8.013], [4.723, 8.158, 8.025], [6.286, 5.434, 8.02], [4.723, 2.712, 8.015], [3.11, 5.496, 9.88], [3.108, 0.046, 9.872], [1.607, 2.769, 9.872], [1.613, 8.221, 9.898], [4.701, 8.13, 9.924], [0.028, 10.861, 9.909], [0.018, 5.401, 9.918], [4.708, 2.682, 9.914], [3.164, 9.118, 10.485], [1.559, 6.387, 10.475], [1.564, 0.944, 10.465], [3.156, 3.662, 10.463], [4.751, 0.879, 10.576], [6.265, 3.598, 10.603], [6.262, 9.054, 10.611], [4.748, 6.32, 10.608], [4.37, 10.085, 12.334], [0.38, 7.258, 12.388], [0.498, 1.878, 12.424], [4.259, 4.55, 12.386], [3.378, 1.699, 15.786], [3.348, 7.715, 15.337], [6.463, 10.897, 17.029], [6.499, 7.342, 17.282], [6.497, 3.93, 16.458], [3.228, 9.334, 19.072], [3.412, 5.468, 18.915], [4.192, 1.912, 20.429], [6.243, 7.881, 21.121], [6.995, 4.185, 21.277], [6.912, 0.397, 21.689]]}, "structure_relaxed_in_r2scan": {"lattice_angstrom": [[6.291, 0.0, 0.0], [0.0, 10.896, 0.0], [2.458, -3.193, 33.522]], "species": ["Ga", "Ga", "N", "N", "Eu", "Eu", "Eu", "Eu", "N", "Eu", "N", "Eu", "Ga", "Ga", "N", "N", "N", "N", "Ga", "N", "N", "N", "N", "Ga", "Ga", "Ga", "Ga", "Ga", "Al", "Al", "Al", "Al", "Al", "Al", "Al", "Al", "N", "N", "N", "N", "N", "N", "N", "N", "Ga", "Ga", "Ga", "Ga", "Ga", "Ga", "Ga", "Ga", "N", "N", "N", "N", "N", "N", "N", "N", "Al", "Al", "Al", "Al", "Al", "Al", "Al", "Al", "N", "N", "N", "N", "N", "N", "N", "N", "Ga", "Ga", "Ga", "Ga", "Ga", "Ga", "Ga", "Ga", "N", "N", "N", "N", "N", "N", "N", "N", "Al", "Al", "Al", "Al", "Al", "Al", "Al", "Al", "N", "N", "N", "N", "N", "N", "N", "N", "Ga", "Ga", "Ga", "Ga", "Ga", "Ga", "Ga", "Ga", "N", "N", "N", "N", "N", "N", "N", "N", "Al", "Al", "Al", "Al", "Al", "Al", "Al", "Al", "N", "N", "N", "N", "N", "N", "N", "N", "Eu", "Eu", "Eu", "Eu", "Eu", "Eu", "Eu", "Eu", "Eu", "Eu", "Eu", "Eu", "Eu", "Eu", "Eu"], "cartesian_positions_angstrom": [[0.82, 10.804, -13.171], [1.844, 2.419, -13.194], [3.472, 5.928, -12.464], [3.624, 2.288, -12.147], [2.094, 7.812, -11.3], [2.364, 4.144, -10.751], [5.728, 2.136, -10.943], [2.775, 0.38, -10.754], [0.326, 7.769, -9.617], [5.054, 6.118, -10.364], [3.452, 9.086, -9.995], [5.624, 9.699, -10.496], [1.314, 6.558, -8.312], [3.159, 9.116, -8.058], [3.025, 5.602, -8.947], [4.698, 2.802, -7.337], [1.548, 2.879, -7.296], [6.207, 10.802, -7.358], [3.133, 3.936, -7.578], [3.052, 10.938, -7.358], [1.686, 8.118, -7.224], [4.626, 8.121, -7.208], [6.194, 5.541, -7.36], [6.262, 3.732, -8.179], [4.628, 0.938, -8.157], [1.437, 0.99, -8.146], [4.317, 6.229, -7.437], [0.02, 8.87, -7.79], [6.319, 5.449, -5.438], [1.619, 8.16, -5.367], [-0.021, -0.013, -5.446], [1.538, 2.727, -5.404], [3.177, 5.422, -5.244], [4.703, 8.207, -5.331], [3.115, 10.923, -5.461], [4.738, 2.711, -5.425], [4.753, 6.37, -4.779], [0.019, 9.07, -4.816], [4.709, 0.906, -4.838], [-0.012, 3.651, -4.815], [1.594, 6.336, -4.807], [3.145, 9.114, -4.786], [1.54, 0.917, -4.836], [3.146, 3.597, -4.795], [4.718, 6.356, -2.846], [0.0, 9.08, -2.846], [4.718, 0.908, -2.846], [0.0, 3.632, -2.846], [1.573, 6.356, -2.846], [3.145, 9.08, -2.846], [1.573, 0.908, -2.846], [3.145, 3.632, -2.846], [6.291, 5.448, -2.178], [1.573, 8.172, -2.178], [0.0, 0.0, -2.178], [1.573, 2.724, -2.178], [3.145, 5.448, -2.178], [4.718, 8.172, -2.178], [3.145, 10.896, -2.178], [4.718, 2.724, -2.178], [6.291, 5.448, -0.286], [1.573, 8.172, -0.286], [0.0, 0.0, -0.286], [1.573, 2.724, -0.286], [3.145, 5.448, -0.286], [4.718, 8.172, -0.286], [3.145, 10.896, -0.286], [4.718, 2.724, -0.286], [4.718, 6.356, 0.286], [0.0, 9.08, 0.286], [4.718, 0.908, 0.286], [0.0, 3.632, 0.286], [1.573, 6.356, 0.286], [3.145, 9.08, 0.286], [1.573, 0.908, 0.286], [3.145, 3.632, 0.286], [4.718, 6.356, 2.252], [0.0, 9.08, 2.252], [4.718, 0.908, 2.252], [0.0, 3.632, 2.252], [1.573, 6.356, 2.252], [3.145, 9.08, 2.252], [1.573, 0.908, 2.252], [3.145, 3.632, 2.252], [6.291, 5.448, 2.919], [1.573, 8.172, 2.919], [0.0, 0.0, 2.919], [1.573, 2.724, 2.919], [3.145, 5.448, 2.919], [4.718, 8.172, 2.919], [3.145, 10.896, 2.919], [4.718, 2.724, 2.919], [6.29, 5.447, 4.81], [1.572, 8.17, 4.816], [-0.001, -0.004, 4.81], [1.573, 2.722, 4.813], [3.143, 5.447, 4.814], [4.717, 8.17, 4.811], [3.144, 10.893, 4.814], [4.716, 2.721, 4.809], [4.719, 6.354, 5.383], [-0.004, 9.077, 5.386], [4.719, 0.904, 5.38], [-0.004, 3.63, 5.375], [1.569, 6.355, 5.39], [3.146, 9.077, 5.388], [1.569, 0.905, 5.384], [3.147, 3.631, 5.384], [4.72, 6.348, 7.342], [6.281, 9.071, 7.349], [6.28, 3.622, 7.328], [4.724, 0.892, 7.338], [1.561, 0.9, 7.347], [3.153, 3.633, 7.348], [1.564, 6.359, 7.356], [3.15, 9.077, 7.353], [3.145, 0.005, 7.99], [3.145, 5.455, 7.995], [1.567, 2.73, 7.973], [1.569, 8.182, 8.0], [6.287, 10.877, 8.018], [4.716, 8.152, 8.02], [6.285, 5.426, 8.004], [4.721, 2.702, 8.0], [3.101, 5.491, 9.886], [3.101, 0.039, 9.877], [1.603, 2.757, 9.848], [1.61, 8.226, 9.892], [4.688, 8.132, 9.922], [0.014, 10.855, 9.926], [0.016, 5.387, 9.895], [4.71, 2.645, 9.892], [3.16, 9.118, 10.496], [1.546, 6.388, 10.46], [1.557, 0.943, 10.469], [3.158, 3.646, 10.448], [4.737, 0.86, 10.572], [6.263, 3.579, 10.578], [6.253, 9.044, 10.592], [4.744, 6.304, 10.592], [4.324, 10.098, 12.384], [0.311, 7.251, 12.307], [0.613, 1.928, 12.435], [4.366, 4.42, 12.305], [3.418, 2.532, 15.74], [3.316, 6.985, 14.734], [6.486, 11.471, 16.315], [6.471, 7.856, 16.073], [6.59, 4.404, 15.708], [3.324, 9.629, 17.488], [3.704, 5.734, 18.017], [4.2, 2.304, 19.393], [6.541, 8.255, 19.564], [7.077, 4.407, 19.715], [7.17, 0.854, 20.065]]}}, {"contact_face": "(211)", "contact_strains_percent": [0.0, -5.7], "area_angstrom2": 68.5, "formula": "Al32Eu21Ga33N70", "electron_barrier_eV": 2.44, "hole_barrier_eV": 1.75, "interface_energy_J_per_m2": -0.13, "rough_electron_barrier_at_the_opposite_face_eV": 1.27, "depth_of_the_deepest_atom_whose_bonding_differs_from_the_bulks_angstrom": 5.6, "k_mesh": [4, 4, 1], "largest_force_eV_per_angstrom": 0.106, "relaxation_settled": true, "thickest_mixed_layer_angstrom": 4.6, "contact_atoms": 21, "contact_atoms_over_3.6_angstrom_from_the_semiconductors": 0, "structure_from_the_learned_potential": {"lattice_angstrom": [[6.291, 0.0, 0.0], [0.0, 10.896, 0.0], [2.055, 0.806, 36.188]], "species": ["N", "N", "Eu", "Eu", "Eu", "N", "N", "N", "Eu", "Eu", "Eu", "Ga", "Ga", "N", "N", "N", "N", "N", "N", "N", "N", "Ga", "Ga", "Ga", "Ga", "Ga", "Ga", "Al", "Al", "Al", "Al", "Al", "Al", "Al", "Al", "N", "N", "N", "N", "N", "N", "N", "N", "Ga", "Ga", "Ga", "Ga", "Ga", "Ga", "Ga", "Ga", "N", "N", "N", "N", "N", "N", "N", "N", "Al", "Al", "Al", "Al", "Al", "Al", "Al", "Al", "N", "N", "N", "N", "N", "N", "N", "N", "Ga", "Ga", "Ga", "Ga", "Ga", "Ga", "Ga", "Ga", "N", "N", "N", "N", "N", "N", "N", "N", "Al", "Al", "Al", "Al", "Al", "Al", "Al", "Al", "N", "N", "N", "N", "N", "N", "N", "N", "Ga", "Ga", "Ga", "Ga", "Ga", "Ga", "Ga", "Ga", "N", "N", "N", "N", "N", "N", "N", "N", "Al", "Al", "Al", "Al", "Al", "Al", "Al", "Al", "N", "N", "N", "N", "N", "N", "N", "N", "Eu", "Eu", "Eu", "Eu", "N", "Ga", "Eu", "Eu", "Eu", "Eu", "Eu", "Eu", "Eu", "Eu", "Eu", "Eu", "Eu"], "cartesian_positions_angstrom": [[3.847, 1.191, -14.847], [6.873, 6.276, -12.274], [4.378, 1.851, -12.517], [4.773, 9.437, -10.965], [4.472, 5.734, -11.542], [6.817, 5.051, -11.668], [5.296, 0.97, -10.202], [2.793, 8.749, -10.016], [7.034, 3.061, -10.477], [1.412, -0.185, -10.269], [1.382, 6.782, -9.958], [4.815, 0.933, -8.33], [3.107, 8.984, -8.111], [3.212, -0.015, -7.453], [4.658, 8.176, -7.284], [-0.029, 5.491, -7.229], [6.256, -0.015, -7.319], [1.589, 2.786, -7.315], [4.637, 2.696, -7.375], [3.236, 5.422, -7.245], [1.536, 8.204, -7.229], [3.168, 3.735, -8.327], [4.72, 6.421, -8.226], [6.22, 9.004, -8.134], [1.583, 0.915, -7.392], [1.636, 6.348, -7.138], [6.224, 3.655, -7.451], [6.233, 5.464, -5.298], [1.565, 8.278, -5.341], [-0.049, -0.033, -5.409], [1.606, 2.76, -5.362], [3.247, 5.4, -5.355], [4.707, 8.172, -5.42], [3.223, 10.859, -5.454], [4.656, 2.664, -5.439], [4.718, 6.37, -4.777], [-0.024, 9.088, -4.797], [4.718, 0.9, -4.827], [-0.029, 3.612, -4.886], [1.593, 6.354, -4.904], [3.155, 9.1, -4.813], [1.593, 0.9, -4.953], [3.161, 3.615, -4.799], [4.718, 6.356, -2.846], [0.0, 9.08, -2.846], [4.718, 0.908, -2.846], [0.0, 3.632, -2.846], [1.573, 6.356, -2.846], [3.145, 9.08, -2.846], [1.573, 0.908, -2.846], [3.145, 3.632, -2.846], [6.291, 5.448, -2.178], [1.573, 8.172, -2.178], [0.0, 0.0, -2.178], [1.573, 2.724, -2.178], [3.145, 5.448, -2.178], [4.718, 8.172, -2.178], [3.145, 10.896, -2.178], [4.718, 2.724, -2.178], [6.291, 5.448, -0.286], [1.573, 8.172, -0.286], [0.0, 0.0, -0.286], [1.573, 2.724, -0.286], [3.145, 5.448, -0.286], [4.718, 8.172, -0.286], [3.145, 10.896, -0.286], [4.718, 2.724, -0.286], [4.718, 6.356, 0.286], [0.0, 9.08, 0.286], [4.718, 0.908, 0.286], [0.0, 3.632, 0.286], [1.573, 6.356, 0.286], [3.145, 9.08, 0.286], [1.573, 0.908, 0.286], [3.145, 3.632, 0.286], [4.718, 6.356, 2.252], [0.0, 9.08, 2.252], [4.718, 0.908, 2.252], [0.0, 3.632, 2.252], [1.573, 6.356, 2.252], [3.145, 9.08, 2.252], [1.573, 0.908, 2.252], [3.145, 3.632, 2.252], [6.291, 5.448, 2.919], [1.573, 8.172, 2.919], [0.0, 0.0, 2.919], [1.573, 2.724, 2.919], [3.145, 5.448, 2.919], [4.718, 8.172, 2.919], [3.145, 10.896, 2.919], [4.718, 2.724, 2.919], [6.292, 5.449, 4.827], [1.571, 8.172, 4.824], [-0.001, -0.001, 4.821], [1.571, 2.728, 4.819], [3.144, 5.45, 4.822], [4.714, 8.171, 4.82], [3.142, 10.892, 4.816], [4.722, 2.725, 4.823], [4.716, 6.354, 5.389], [-0.006, 9.077, 5.379], [4.71, 0.907, 5.37], [0.002, 3.634, 5.393], [1.573, 6.356, 5.392], [3.144, 9.079, 5.385], [1.574, 0.913, 5.377], [3.144, 3.632, 5.383], [1.585, 0.918, 7.34], [4.698, 0.902, 7.325], [6.277, 9.065, 7.343], [4.711, 6.357, 7.368], [1.578, 6.358, 7.37], [3.146, 3.636, 7.354], [3.144, 9.07, 7.366], [0.007, 3.643, 7.37], [-0.004, 0.011, 7.93], [1.56, 8.178, 7.988], [4.719, 2.712, 7.97], [6.288, 5.464, 8.006], [3.139, 10.89, 8.009], [4.713, 8.164, 8.029], [1.581, 2.727, 8.012], [3.146, 5.437, 8.033], [6.299, 0.007, 9.795], [1.521, 8.209, 9.897], [4.753, 2.688, 9.85], [0.043, 5.512, 9.92], [1.553, 2.748, 9.931], [3.132, 10.83, 9.921], [4.758, 8.185, 9.961], [3.136, 5.428, 9.949], [-0.007, 3.659, 10.433], [6.287, 9.15, 10.48], [4.709, 0.892, 10.516], [3.137, 9.042, 10.5], [1.544, 0.905, 10.532], [1.602, 6.393, 10.506], [3.203, 3.588, 10.601], [4.7, 6.339, 10.615], [2.97, 7.47, 12.376], [3.066, 1.737, 12.351], [6.008, -0.067, 12.571], [5.095, 4.374, 12.356], [5.138, 2.089, 14.008], [3.425, 8.784, 15.504], [6.7, 3.196, 15.331], [6.578, 8.486, 16.144], [3.486, 5.811, 16.936], [3.42, 9.322, 18.656], [3.998, 1.104, 15.913], [6.535, 7.066, 20.095], [6.591, 10.759, 20.827], [6.535, 3.279, 19.484], [3.476, 8.978, 22.83], [3.573, 12.711, 21.349], [3.358, 5.449, 22.19]]}, "structure_relaxed_in_r2scan": {"lattice_angstrom": [[6.291, 0.0, 0.0], [0.0, 10.896, 0.0], [1.877, 0.458, 34.065]], "species": ["N", "N", "Eu", "Eu", "Eu", "N", "N", "N", "Eu", "Eu", "Eu", "Ga", "Ga", "N", "N", "N", "N", "N", "N", "N", "N", "Ga", "Ga", "Ga", "Ga", "Ga", "Ga", "Al", "Al", "Al", "Al", "Al", "Al", "Al", "Al", "N", "N", "N", "N", "N", "N", "N", "N", "Ga", "Ga", "Ga", "Ga", "Ga", "Ga", "Ga", "Ga", "N", "N", "N", "N", "N", "N", "N", "N", "Al", "Al", "Al", "Al", "Al", "Al", "Al", "Al", "N", "N", "N", "N", "N", "N", "N", "N", "Ga", "Ga", "Ga", "Ga", "Ga", "Ga", "Ga", "Ga", "N", "N", "N", "N", "N", "N", "N", "N", "Al", "Al", "Al", "Al", "Al", "Al", "Al", "Al", "N", "N", "N", "N", "N", "N", "N", "N", "Ga", "Ga", "Ga", "Ga", "Ga", "Ga", "Ga", "Ga", "N", "N", "N", "N", "N", "N", "N", "N", "Al", "Al", "Al", "Al", "Al", "Al", "Al", "Al", "N", "N", "N", "N", "N", "N", "N", "N", "Eu", "Eu", "Eu", "Eu", "N", "Ga", "Eu", "Eu", "Eu", "Eu", "Eu", "Eu", "Eu", "Eu", "Eu", "Eu", "Eu"], "cartesian_positions_angstrom": [[4.134, 1.02, -14.431], [6.788, 6.233, -12.121], [4.48, 1.19, -12.02], [4.699, 8.674, -10.626], [4.842, 4.826, -11.017], [7.191, 4.98, -11.607], [5.113, 0.066, -10.005], [2.503, 8.637, -10.028], [7.732, 2.956, -10.686], [1.154, -0.346, -10.458], [1.46, 6.449, -9.811], [4.783, 0.813, -8.194], [3.007, 9.066, -8.062], [3.179, -0.028, -7.359], [4.621, 8.209, -7.322], [-0.058, 5.456, -7.215], [6.36, 0.032, -7.277], [1.582, 2.833, -7.286], [4.709, 2.649, -7.389], [3.239, 5.457, -7.243], [1.519, 8.18, -7.196], [3.179, 3.656, -8.187], [4.748, 6.401, -8.176], [6.231, 9.113, -7.794], [1.648, 1.046, -7.99], [1.592, 6.303, -7.067], [6.249, 3.653, -8.117], [6.202, 5.386, -5.331], [1.559, 8.261, -5.298], [0.012, 0.039, -5.397], [1.58, 2.743, -5.42], [3.254, 5.382, -5.345], [4.679, 8.187, -5.412], [3.164, 10.913, -5.452], [4.716, 2.68, -5.485], [4.723, 6.384, -4.776], [-0.034, 9.096, -4.808], [4.723, 0.906, -4.821], [-0.019, 3.603, -4.805], [1.58, 6.342, -4.885], [3.139, 9.103, -4.798], [1.593, 0.921, -4.821], [3.171, 3.609, -4.804], [4.718, 6.356, -2.846], [0.0, 9.08, -2.846], [4.718, 0.908, -2.846], [0.0, 3.632, -2.846], [1.573, 6.356, -2.846], [3.145, 9.08, -2.846], [1.573, 0.908, -2.846], [3.145, 3.632, -2.846], [6.291, 5.448, -2.178], [1.573, 8.172, -2.178], [0.0, 0.0, -2.178], [1.573, 2.724, -2.178], [3.145, 5.448, -2.178], [4.718, 8.172, -2.178], [3.145, 10.896, -2.178], [4.718, 2.724, -2.178], [6.291, 5.448, -0.286], [1.573, 8.172, -0.286], [0.0, 0.0, -0.286], [1.573, 2.724, -0.286], [3.145, 5.448, -0.286], [4.718, 8.172, -0.286], [3.145, 10.896, -0.286], [4.718, 2.724, -0.286], [4.718, 6.356, 0.286], [0.0, 9.08, 0.286], [4.718, 0.908, 0.286], [0.0, 3.632, 0.286], [1.573, 6.356, 0.286], [3.145, 9.08, 0.286], [1.573, 0.908, 0.286], [3.145, 3.632, 0.286], [4.718, 6.356, 2.252], [0.0, 9.08, 2.252], [4.718, 0.908, 2.252], [0.0, 3.632, 2.252], [1.573, 6.356, 2.252], [3.145, 9.08, 2.252], [1.573, 0.908, 2.252], [3.145, 3.632, 2.252], [6.291, 5.448, 2.919], [1.573, 8.172, 2.919], [0.0, 0.0, 2.919], [1.573, 2.724, 2.919], [3.145, 5.448, 2.919], [4.718, 8.172, 2.919], [3.145, 10.896, 2.919], [4.718, 2.724, 2.919], [6.293, 5.447, 4.821], [1.574, 8.174, 4.819], [0.002, 0.006, 4.82], [1.575, 2.728, 4.819], [3.146, 5.448, 4.816], [4.717, 8.174, 4.814], [3.146, 10.902, 4.815], [4.72, 2.728, 4.819], [4.718, 6.356, 5.381], [-0.003, 9.085, 5.374], [4.716, 0.915, 5.383], [0.002, 3.633, 5.399], [1.576, 6.356, 5.383], [3.149, 9.087, 5.378], [1.578, 0.918, 5.39], [3.148, 3.634, 5.394], [1.59, 0.927, 7.364], [4.709, 0.915, 7.349], [6.28, 9.09, 7.34], [4.713, 6.358, 7.346], [1.584, 6.358, 7.35], [3.153, 3.625, 7.364], [3.156, 9.084, 7.346], [0.006, 3.635, 7.377], [0.003, 0.022, 7.97], [1.571, 8.186, 7.959], [4.724, 2.719, 8.029], [6.29, 5.466, 7.995], [3.15, 10.891, 8.021], [4.72, 8.165, 8.008], [1.583, 2.739, 8.049], [3.152, 5.437, 8.018], [6.32, 0.05, 9.846], [1.516, 8.229, 9.838], [4.757, 2.695, 9.934], [0.045, 5.507, 9.88], [1.548, 2.765, 9.972], [3.143, 10.838, 9.934], [4.747, 8.177, 9.919], [3.131, 5.399, 9.917], [-0.011, 3.694, 10.511], [6.283, 9.133, 10.442], [4.71, 0.877, 10.586], [3.146, 9.034, 10.522], [1.584, 0.917, 10.54], [1.592, 6.404, 10.464], [3.204, 3.608, 10.634], [4.688, 6.345, 10.6], [2.84, 7.386, 12.235], [3.004, 1.733, 12.398], [5.723, -0.616, 12.563], [5.138, 4.681, 12.385], [4.41, 0.702, 14.071], [3.832, 7.094, 15.122], [5.975, 1.662, 15.367], [6.868, 7.029, 15.927], [3.409, 4.277, 16.343], [3.861, 7.972, 18.012], [3.104, -0.575, 15.402], [7.079, 7.124, 20.046], [6.843, 10.401, 18.93], [6.726, 3.411, 18.668], [3.79, 8.702, 21.457], [3.726, 12.272, 19.423], [3.71, 5.151, 20.327]]}}], "notes_on_the_results": {"notes": ["in cell 2 none of the contact's atoms is clear of the semiconductor's, so the Fermi level is the reacted layer's, which needn't be a metal", "a thin film of so reactive a metal may not keep the strain whose energy is taken out of the interface energy, and that strain energy is worth about 0.03 J/m², or 3% of a typical 1 J/m²", "in cell 2 part of the thin contact has sheared or left its crystal's sites, and the interface energy includes what that gained", "in cell 1 the relaxation counts as settled only because its last two steps gained under 0.03 eV, so its energy could fall further", "in all of its cells the two crystals have mixed, so the interface isn't abrupt: the barrier there is that of the mixed layer found, and not of the contact's own crystal and face, and the interface energy includes the heat of that reaction, as far as this thin cell and short search let it go", "the search could add or remove atoms at the chemical potentials given, as if from a reservoir, and the interface energy includes what that gained; had the two crystals been their only source, with pure elements left over or the alloy's proportions shifted, the same cells would give 0.16 J/m², or less if those elements reacted in turn", "in cell 1 the thin contact has sheared, changed its structure or lost its order, as most atoms in its middle have left its crystal's sites, and the interface energy includes what that gained", "the learned potential has this contact's own cell up to 8% from r²SCAN's, so its choice of cells is less sure", "the learned potential has no spin; in r²SCAN the moments were started parallel, and some may have turned over; no other start was tried, though another order may lie lower, and the real crystal may be antiferromagnetic or nonmagnetic"]}, "run_times": ["structure search with the learned potential PET-MAD, 3 runs (155 to 169 atoms): 575 to 791 s each on 16 vCPUs (AMD EPYC, Intel Xeon).", "r²SCAN relaxation in our DFT code, 2 runs (155 to 156 atoms): 2,275 to 3,025 s each on 16 vCPUs (AMD EPYC).", "r²SCAN single point in our DFT code (155 atoms): 3,781 s on 16 vCPUs (AMD EPYC).", "r²SCAN relaxation of a contact's cell in our DFT code (156 atoms): 895 s on 32 vCPUs (AMD EPYC).", "r²SCAN single point of a contact's cell in our DFT code (156 atoms): 574 s on 60 vCPUs (AMD EPYC).", "r²SCAN single point of the bulk semiconductor in our DFT code (4 atoms): 4 s on 16 vCPUs (AMD EPYC).", "r²SCAN single points of the bulk references in our DFT code, 2 runs (1 to 4 atoms): 5 to 6 s each on 8 vCPUs (AMD EPYC, Intel Xeon).", "r²SCAN single points of the bulk references in our DFT code, 3 runs (1 to 4 atoms): 4 to 7 s each on 16 vCPUs (AMD EPYC).", "r²SCAN relaxation of the bulk contact, strained and unstrained, in our DFT code, 2 runs (1 atoms): 33 s each on 4 vCPUs (AMD EPYC)."]}